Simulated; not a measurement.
{"formula": "Zn3FeCr8S16", "space_group": "R3m", "property": "orbital make-up of the electronic states", "method": {"name": "r²SCAN, with Löwdin's projections of the states", "program": "our DFT code", "known_error": "In our tests on 61 crystals, our DFT code and VASP agreed within 0.05 eV on a centre and 1 point on a share nine times in ten, but another choice of orbitals often changes a share by 10 to 60% of itself, and typically moves a centre by 0.1 eV, or by 0.3 for an early metal's d and 0.7 for a metal's p."}, "notes": ["Our DFT code projects the states on free atoms' orbitals, made orthogonal by Löwdin's method, and our own script averages over energy, so counts and shares are approximate.", "A shell's centre is the mean energy of the middle 80% of its filled states, over all its element's atoms, and its marks are the means around their 10% and 90% points. Its count includes its share of the bonds, so a formally empty shell has one too.", "In our tests against measurement (in arXiv:1505.05245 and arXiv:2007.11150), r²SCAN put the d states of Zn and Cd 1.6 to 3.2 eV too high.", "The shares of the highest filled and the lowest empty state are means over any states that are degenerate with them. Those within 0.3 eV can differ, since a flatter band nearby can outweigh that state.", "The rest of the states lies in shells that aren't named, such as most elements' outer s, or in no orbital, as between the atoms. Most metals' empty p shells aren't projected on, so their neighbours' counts and shares take in part of that weight.", "The remaining notes are on the crystal's structure and ground state.", "r²SCAN's large moments can open a gap in a chalcogenide or pnictide of Fe, Co or Ni that is really a metal, as FeSe is, though a real gap may also be over twice as wide.", "r²SCAN can choose the wrong magnetic order, or give one to a crystal that really has none."], "caution": "The crystal's structure or ground state is in some doubt; see the notes after the results.", "values": {"filled_shells": {"Zn 3d": {"electrons_per_atom": 10.0, "centre_eV": -7.35, "lower_mark_eV": -7.5, "upper_mark_eV": -6.5}, "Fe 3d": {"electrons_per_atom": 6.4, "centre_eV": -3.18, "lower_mark_eV": -5.2, "upper_mark_eV": -0.5}, "Cr 3d": {"electrons_per_atom": 4.7, "centre_eV": -2.75, "lower_mark_eV": -6.0, "upper_mark_eV": -1.4}, "S 3p": {"electrons_per_atom": 4.8, "centre_eV": -3.66, "lower_mark_eV": -5.9, "upper_mark_eV": -1.6}}, "shares_within_0.3_eV_of_the_valence_band_top_percent": {"Fe 3d": 70, "S 3p": 15, "Cr 3d": 11, "the rest": 4}, "shares_within_0.3_eV_of_the_conduction_band_bottom_percent": {"Fe 3d": 46, "Cr 3d": 30, "S 3p": 14, "the rest": 10}, "shares_of_the_highest_filled_state_percent": {"Fe 3d": 69, "S 3p": 17, "Cr 3d": 9, "the rest": 4}, "shares_of_the_lowest_empty_state_percent": {"Fe 3d": 62, "Cr 3d": 23, "S 3p": 10, "the rest": 5}, "other_spins_edge_below_the_valence_band_top_eV": 0.64, "other_spins_edge_above_the_conduction_band_bottom_eV": 0.03, "top_and_bottom_have_opposite_spins": false}, "structure": {"cell": {"a": 7.061, "c": 34.628}, "sites": [["Zn", "3a", 0, 0, 0], ["Zn", "3a", 0, 0, 0.1253], ["Zn", "3a", 0, 0, 0.5002], ["Fe", "3a", 0, 0, 0.6249], ["Cr", "3a", 0, 0, 0.3125], ["Cr", "3a", 0, 0, 0.8125], ["Cr", "9b", 0.167, 0.833, 0.3959], ["Cr", "9b", 0.167, 0.833, 0.8961], ["S", "3a", 0, 0, 0.1924], ["S", "3a", 0, 0, 0.4331], ["S", "3a", 0, 0, 0.6915], ["S", "3a", 0, 0, 0.9328], ["S", "9b", 0.1544, 0.8456, 0.7693], ["S", "9b", 0.1547, 0.8453, 0.2695], ["S", "9b", 0.1791, 0.8209, 0.0224], ["S", "9b", 0.1796, 0.8204, 0.5226]], "relaxed_in": "r²SCAN", "starting_structure": "a calculated one from the Materials Project"}, "ground_state": {"method": "r²SCAN", "program": "our DFT code", "energy_above_hull_meV_per_atom": 0, "magnetic_order": "ferrimagnetic"}, "notes_on_the_results": {"notes": ["Energies are from the valence-band top, and states are counted down to −12 eV, or −17 for Zn 3d, Cr 3d and S 3p. A shell may have gaps between its marks, so its centre is a mean and needn't be a level. Weight in a distant band can pull a mark far out, and the centre too.", "The remaining notes are on the crystal's structure and ground state.", "In its magnetic order, a distortion strains the crystal by up to 0.3% and shifts atoms by up to 0.02 Å, which is averaged out in the structure that is given."]}, "run_times": {"this_property": ["Our DFT code, r²SCAN single point with density of states (28 atoms, 5×5×5 k-mesh, 10×10×10 k-mesh for the density of states, spin-polarised): 11 min on 16 vCPUs (AMD EPYC)."]}}